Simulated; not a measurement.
{"material": "Co(0001) on MoO₂(010) (tugarinovite structure)", "family": "metal films on ceramics with which they would react", "design": {"metal": "Co(0001)", "substrate": "MoO2(010)"}, "interface": "Co(0001) on MoO₂(010) (tugarinovite structure)", "metal_structure": "hcp", "model": "A clean film on a clean face, at 0 K. It is strained to a common cell with at least six of its atoms to a layer, and never to a smaller one or a multiple of that, even where the two lattices match, so it usually meets the face at many different sites. The work of adhesion is the work to part them, or twice the metal's surface energy if that is less. The contact angle follows from it by the Young–Dupré equation.", "method": "r²SCAN+rVV10 with PAW at 450 eV, in the DFT code. The learned potential PET-MAD searched for the face's reconstruction and the film's placing, and DFT relaxed the lowest that it found, with the ceramic's lower half held and the film's outer layers rigid. There is no dipole correction. Each material's crystal and surface energy, and an insulator's band edges, were calculated once beforehand, and aren't among this design's timed runs.", "check_against_measurements": {"summary": "This method failed its check. On 45 pairs that would react, changes in the work of adhesion were 1.3 J/m² from those of liquid drops, mostly read at second hand, where 0.45 was allowed and predicting none gives 0.94. Under half of the large changes had the right sign. The drops' works were divided by 0.78, for temperature. A real drop lies on the products of its reaction, while this film lies on the unreacted crystal. The angle was not scored, and the height and any barrier are unchecked.", "properties": {}}, "known_limit": "There is no Hubbard U, and no spin unless the metal is a magnet, so the oxide's metal ions at the cut face may be poorly described.", "warnings": ["The pair was screened for reactions by a potential with no spin, which can miss this metal's."], "caution": "Some of these results are doubtful; see the notes after them.", "work_of_adhesion_J_per_m2": 1.96, "work_to_part_J_per_m2": 1.96, "work_to_part_before_sides_relax_J_per_m2": 3.53, "work_to_part_by_PET_MAD_J_per_m2": 1.79, "given_back_as_sides_relax_J_per_m2": {"film": 0.13, "ceramic": 1.44}, "contact_angle_degrees": 103, "metal_surface_energy_J_per_m2": 2.55, "ceramic_surface_energy_mean_of_both_faces_J_per_m2": 2.05, "first_layer_above_highest_ceramic_atom_angstrom": 1.47, "first_layer_to_nearest_ceramic_atom": {"Co–O": {"least_angstrom": 1.86, "mean_angstrom": 2.25, "film_atoms": 16, "film_atoms_near_the_least": 12, "near_means_within_angstrom": 0.35}, "Co–Mo": {"least_angstrom": 2.51, "mean_angstrom": 2.84, "film_atoms": 16, "film_atoms_near_the_least": 10, "near_means_within_angstrom": 0.35}}, "in_the_top_angstrom_of_a_cell_of_the_bare_face": "2 O", "area_angstrom2": 80.6, "film_principal_strains": [-0.0109, -0.0321], "angle_as_laid_between_film_shortest_in_plane_bond_and_face_shortest_repeat_degrees": 29.8, "k_mesh": [3, 3, 1], "crystals": ["MoO₂ is indexed in P21/c, with a = 5.522 Å, b = 4.864 Å, c = 5.625 Å, β = 120.2°, as DFT relaxed it. It started from the Materials Project's entry mp-559140, which PET-MAD relaxed first."], "structure_relaxed_by_PET_MAD": {"cell_angstrom": [[-0.076, -9.549, 0.0], [8.4, -4.774, 0.0], [0.0, 0.0, 27.873]], "elements": ["O", "O", "O", "O", "O", "O", "Mo", "Mo", "Mo", "Mo", "Mo", "Mo", "O", "O", "O", "O", "O", "O", "O", "O", "O", "O", "O", "O", "Mo", "Mo", "Mo", "Mo", "Mo", "Mo", "O", "O", "O", "O", "O", "O", "O", "O", "O", "O", "O", "O", "Mo", "Mo", "Mo", "Mo", "Mo", "Mo", "O", "O", "O", "O", "O", "O", "O", "O", "O", "O", "O", "O", "Mo", "Mo", "Mo", "Mo", "Mo", "Mo", "O", "O", "O", "O", "O", "O", "Co", "Co", "Co", "Co", "Co", "Co", "Co", "Co", "Co", "Co", "Co", "Co", "Co", "Co", "Co", "Co", "Co", "Co", "Co", "Co", "Co", "Co", "Co", "Co", "Co", "Co", "Co", "Co", "Co", "Co", "Co", "Co", "Co", "Co", "Co", "Co", "Co", "Co", "Co", "Co", "Co", "Co", "Co", "Co", "Co", "Co", "Co", "Co", "Co", "Co", "Co", "Co", "Co", "Co", "Co", "Co", "Co", "Co", "Co", "Co", "Co", "Co", "Co", "Co"], "positions_angstrom": [[4.262, -11.894, 5.5], [1.488, -7.12, 5.5], [7.113, -7.12, 5.5], [4.842, -9.082, 5.949], [2.067, -4.307, 5.949], [7.616, -13.856, 5.949], [0.717, -8.257, 6.766], [6.342, -8.257, 6.766], [3.568, -3.482, 6.766], [4.694, -10.72, 6.934], [1.92, -5.946, 6.934], [7.545, -5.946, 6.934], [0.892, -0.58, 7.657], [6.441, -10.129, 7.657], [3.667, -5.354, 7.657], [2.376, -7.668, 7.828], [8.002, -7.668, 7.828], [5.151, -12.443, 7.828], [2.436, -2.933, 8.226], [7.986, -12.482, 8.226], [5.211, -7.707, 8.226], [3.534, -10.074, 8.269], [0.76, -5.299, 8.269], [6.385, -5.299, 8.269], [1.974, -1.298, 9.26], [7.523, -10.847, 9.26], [4.749, -6.073, 9.26], [3.581, -8.239, 9.29], [0.807, -3.465, 9.29], [6.356, -13.014, 9.29], [1.909, -9.022, 10.223], [7.534, -9.022, 10.223], [4.76, -4.247, 10.223], [3.154, -6.62, 10.324], [0.379, -1.846, 10.324], [5.928, -11.395, 10.324], [3.179, -1.84, 10.67], [0.336, -6.639, 10.665], [5.968, -6.612, 10.669], [4.71, -9.02, 10.75], [1.945, -4.247, 10.745], [7.488, -13.8, 10.75], [0.782, -8.284, 11.692], [6.409, -8.255, 11.679], [3.629, -3.483, 11.682], [4.678, -10.83, 11.777], [1.936, -6.093, 11.745], [7.561, -6.058, 11.765], [0.863, -0.52, 12.695], [6.39, -10.116, 12.612], [3.662, -5.319, 12.549], [2.408, -7.768, 12.675], [8.062, -7.741, 12.627], [5.129, -12.459, 12.772], [2.422, -2.936, 13.2], [7.941, -12.521, 13.208], [5.221, -7.727, 13.154], [3.566, -10.104, 13.315], [0.822, -5.352, 13.196], [6.46, -5.287, 13.29], [1.936, -1.306, 14.23], [7.532, -10.81, 14.109], [4.731, -6.045, 14.135], [3.578, -8.244, 14.24], [0.77, -3.54, 14.186], [6.283, -13.048, 14.276], [1.702, -8.771, 15.103], [7.327, -8.907, 14.703], [4.406, -4.179, 14.897], [2.875, -6.415, 14.694], [0.064, -1.817, 14.952], [5.79, -11.044, 15.145], [5.026, -9.741, 16.366], [3.014, -8.609, 16.521], [0.838, -7.379, 16.376], [7.217, -10.992, 16.5], [5.1, -7.394, 16.362], [2.976, -6.201, 16.482], [0.918, -4.986, 16.386], [7.179, -8.609, 16.487], [5.192, -4.992, 16.361], [3.05, -3.762, 16.256], [0.996, -2.565, 16.395], [7.237, -6.179, 16.365], [5.07, -12.125, 16.56], [2.993, -10.948, 16.486], [0.894, -9.721, 16.565], [7.197, -13.345, 16.484], [6.481, -9.759, 18.427], [4.397, -8.585, 18.381], [2.286, -7.372, 18.431], [0.197, -6.204, 18.361], [6.507, -7.376, 18.37], [4.413, -6.192, 18.389], [2.312, -4.986, 18.367], [0.206, -3.81, 18.39], [6.52, -5.023, 18.359], [4.416, -3.808, 18.404], [2.333, -2.64, 18.349], [0.212, -1.415, 18.414], [6.464, -12.18, 18.468], [4.377, -10.961, 18.453], [2.266, -9.798, 18.477], [0.178, -8.571, 18.454], [5.092, -9.779, 20.37], [2.992, -8.585, 20.37], [0.892, -7.392, 20.37], [7.192, -10.972, 20.37], [5.111, -7.392, 20.37], [3.011, -6.198, 20.37], [0.911, -5.004, 20.37], [7.211, -8.585, 20.37], [5.13, -5.004, 20.37], [3.03, -3.811, 20.37], [0.93, -2.617, 20.37], [7.23, -6.198, 20.37], [5.073, -12.166, 20.37], [2.973, -10.972, 20.37], [0.873, -9.779, 20.37], [7.173, -13.36, 20.37], [6.498, -9.779, 22.373], [4.398, -8.585, 22.373], [2.298, -7.392, 22.373], [0.199, -6.198, 22.373], [6.517, -7.392, 22.373], [4.418, -6.198, 22.373], [2.318, -5.004, 22.373], [0.218, -3.811, 22.373], [6.536, -5.004, 22.373], [4.436, -3.811, 22.373], [2.336, -2.617, 22.373], [0.237, -1.424, 22.373], [6.479, -12.166, 22.373], [4.38, -10.972, 22.373], [2.28, -9.779, 22.373], [0.18, -8.585, 22.373]]}, "structure_relaxed_by_DFT": {"cell_angstrom": [[-0.076, -9.549, 0.0], [8.4, -4.774, 0.0], [0.0, 0.0, 27.873]], "elements": ["O", "O", "O", "O", "O", "O", "Mo", "Mo", "Mo", "Mo", "Mo", "Mo", "O", "O", "O", "O", "O", "O", "O", "O", "O", "O", "O", "O", "Mo", "Mo", "Mo", "Mo", "Mo", "Mo", "O", "O", "O", "O", "O", "O", "O", "O", "O", "O", "O", "O", "Mo", "Mo", "Mo", "Mo", "Mo", "Mo", "O", "O", "O", "O", "O", "O", "O", "O", "O", "O", "O", "O", "Mo", "Mo", "Mo", "Mo", "Mo", "Mo", "O", "O", "O", "O", "O", "O", "Co", "Co", "Co", "Co", "Co", "Co", "Co", "Co", "Co", "Co", "Co", "Co", "Co", "Co", "Co", "Co", "Co", "Co", "Co", "Co", "Co", "Co", "Co", "Co", "Co", "Co", "Co", "Co", "Co", "Co", "Co", "Co", "Co", "Co", "Co", "Co", "Co", "Co", "Co", "Co", "Co", "Co", "Co", "Co", "Co", "Co", "Co", "Co", "Co", "Co", "Co", "Co", "Co", "Co", "Co", "Co", "Co", "Co", "Co", "Co", "Co", "Co", "Co", "Co"], "positions_angstrom": [[4.262, -11.894, 5.5], [1.488, -7.12, 5.5], [7.113, -7.12, 5.5], [4.842, -9.082, 5.949], [2.067, -4.307, 5.949], [7.616, -13.856, 5.949], [0.717, -8.257, 6.766], [6.342, -8.257, 6.766], [3.568, -3.482, 6.766], [4.694, -10.72, 6.934], [1.92, -5.946, 6.934], [7.545, -5.946, 6.934], [0.892, -0.58, 7.657], [6.441, -10.129, 7.657], [3.667, -5.354, 7.657], [2.376, -7.668, 7.828], [8.002, -7.668, 7.828], [5.151, -12.443, 7.828], [2.436, -2.933, 8.226], [7.986, -12.482, 8.226], [5.211, -7.707, 8.226], [3.534, -10.074, 8.269], [0.76, -5.299, 8.269], [6.385, -5.299, 8.269], [1.974, -1.298, 9.26], [7.523, -10.847, 9.26], [4.749, -6.073, 9.26], [3.581, -8.239, 9.29], [0.807, -3.465, 9.29], [6.356, -13.014, 9.29], [1.909, -9.022, 10.223], [7.534, -9.022, 10.223], [4.76, -4.247, 10.223], [3.154, -6.62, 10.324], [0.379, -1.846, 10.324], [5.928, -11.395, 10.324], [3.18, -1.835, 10.682], [0.338, -6.621, 10.673], [5.96, -6.593, 10.68], [4.708, -9.006, 10.758], [1.942, -4.234, 10.739], [7.489, -13.781, 10.748], [0.793, -8.265, 11.683], [6.401, -8.233, 11.685], [3.634, -3.487, 11.684], [4.682, -10.827, 11.769], [1.942, -6.065, 11.746], [7.558, -6.035, 11.771], [0.874, -0.512, 12.662], [6.408, -10.094, 12.563], [3.679, -5.305, 12.565], [2.45, -7.768, 12.635], [8.076, -7.723, 12.626], [5.167, -12.494, 12.73], [2.458, -2.945, 13.189], [8.01, -12.493, 13.183], [5.255, -7.715, 13.183], [3.597, -10.114, 13.274], [0.842, -5.317, 13.186], [6.476, -5.291, 13.264], [1.971, -1.304, 14.16], [7.53, -10.766, 14.037], [4.742, -6.034, 14.132], [3.575, -8.187, 14.191], [0.787, -3.476, 14.18], [6.366, -12.948, 14.211], [1.732, -8.85, 14.988], [7.333, -8.893, 14.673], [4.522, -4.138, 14.968], [2.864, -6.395, 14.686], [0.128, -1.734, 15.024], [5.763, -11.085, 15.017], [4.971, -9.894, 16.398], [2.906, -8.768, 16.562], [0.776, -7.532, 16.38], [7.116, -11.185, 16.5], [5.03, -7.549, 16.519], [2.926, -6.317, 16.54], [0.84, -5.138, 16.469], [7.127, -8.728, 16.519], [5.091, -5.137, 16.533], [2.914, -3.903, 16.256], [0.888, -2.732, 16.571], [7.096, -6.323, 16.412], [4.968, -12.284, 16.56], [2.907, -11.119, 16.589], [0.784, -9.874, 16.528], [7.096, -13.535, 16.61], [6.391, -9.879, 18.461], [4.293, -8.689, 18.538], [2.186, -7.479, 18.481], [0.089, -6.297, 18.518], [6.424, -7.496, 18.484], [4.305, -6.31, 18.518], [2.214, -5.098, 18.446], [0.107, -3.923, 18.505], [6.418, -5.13, 18.545], [4.307, -3.92, 18.5], [2.237, -2.737, 18.517], [0.111, -1.519, 18.522], [6.364, -12.29, 18.536], [4.29, -11.059, 18.523], [2.163, -9.9, 18.539], [0.089, -8.673, 18.516], [5.026, -9.893, 20.589], [2.926, -8.699, 20.589], [0.826, -7.506, 20.589], [7.125, -11.086, 20.589], [5.044, -7.506, 20.589], [2.944, -6.312, 20.589], [0.845, -5.118, 20.589], [7.144, -8.699, 20.589], [5.064, -5.118, 20.589], [2.964, -3.925, 20.589], [0.864, -2.731, 20.589], [7.163, -6.312, 20.589], [5.006, -12.28, 20.589], [2.906, -11.086, 20.589], [0.807, -9.893, 20.589], [7.106, -13.474, 20.589], [6.432, -9.893, 22.592], [4.332, -8.699, 22.592], [2.232, -7.506, 22.592], [0.132, -6.312, 22.592], [6.451, -7.506, 22.592], [4.351, -6.312, 22.592], [2.251, -5.118, 22.592], [0.151, -3.925, 22.592], [6.47, -5.118, 22.592], [4.37, -3.925, 22.592], [2.27, -2.731, 22.592], [0.17, -1.538, 22.592], [6.413, -12.28, 22.592], [4.313, -11.086, 22.592], [2.213, -9.893, 22.592], [0.113, -8.699, 22.592]]}, "notes_on_the_results": {"warnings": ["Some of the ceramic's atoms have moments in the joined cell, so its bare slab was relaxed with spin too, from those moments. That lowered it by 0.05 J/m², with moments that ended at up to 0.56 μB. The work to part allows for this, though only roughly, since the two cells' moments needn't be arranged alike. The ceramic's surface energy doesn't.", "By PET-MAD's energies of known phases, these two would react, by 0.07 eV an atom. This is their contact before any new phase has grown."]}, "run_times": ["search of a film's placings with PET-MAD (136 atoms): 152 s on 16 vCPUs (AMD EPYC).", "r²SCAN+rVV10 relaxation of a slab (136 atoms): 1,686 s on 60 vCPUs (Intel Xeon).", "r²SCAN+rVV10 relaxation of a slab, 6 runs (64 to 72 atoms): 47 to 1,224 s each on 16 vCPUs (AMD EPYC, Intel Xeon).", "r²SCAN+rVV10 relaxation of a slab, 2 runs (72 atoms): 5,652 to 7,955 s each on 16 vCPUs (Intel Xeon)."]}